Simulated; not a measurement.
{"formula": "Ca3Al2As4", "space_group": "C2/c", "property": "point defect", "of": {"defect": "interstitial H"}, "method": {"name": "DD-RSH-CAM supercell at one k-point, with the atoms held where r²SCAN left them after a search in PBEsol, and corrected for its size", "program": "VASP 6.6.1, with our DFT code for the band gap and the permittivities, and pydefect 0.10.1 for the correction", "known_error": "Hydrogen's levels were 0.13 eV from measured ones on average in eight semiconductors."}, "notes": ["Only its likeliest places were calculated, so a lower one may have been missed. Only the nearest neighbours are listed, so longer bonds may be left out.", "The remaining notes are on the crystal's structure and ground state.", "The gap in r²SCAN is typically 20 to 30% too narrow, by our tests."], "caution": "Some of these results are doubtful; see the notes after them.", "structure": {"cell": {"a": 12.982, "b": 10.108, "c": 6.636, "beta": 90.79}, "sites": [["Ca", "4e", 0, 0.0988, 0.25], ["Ca", "8f", 0.1214, 0.372, 0.9758], ["Al", "8f", 0.2038, 0.1241, 0.5891], ["As", "8f", 0.1115, 0.3294, 0.4763], ["As", "8f", 0.1544, 0.088, 0.9381]], "relaxed_in": "r²SCAN", "starting_structure": "a calculated one from the Materials Project"}, "values": {"host_band_gap_eV": 1.87, "stable_charges": [1, -1], "transition_levels": [{"charges": "+1/-1", "above_valence_band_eV": 0.53, "below_conduction_band_eV": 1.34}]}, "ground_state": {"method": "r²SCAN", "program": "our DFT code", "energy_above_hull_meV_per_atom": 0, "magnetic_order": "none"}, "notes_on_the_results": {"notes": ["Charges from +1 to −1 were calculated, in a supercell of 54 atoms whose images lie 10.1 Å apart. There, at one mean-value k-point, away from Γ, VASP relaxed a range of defect structures with PBEsol, and then, with r²SCAN, the best at each charge that the defect held. A relaxation stops, often at its first step in the second functional, once it is predicted to gain under 4 meV more in the first or 8 meV in the second, and that gain is counted. One that runs out of steps may have up to 50 meV left. The size correction (after Kumagai and Oba) uses a static permittivity of 14 to 24 by axis.", "VASP then ran DD-RSH-CAM on three of the defect's structures and on the perfect cell, with the atoms held. Those are the states that were stable in r²SCAN or might become so, and the hybrid hasn't tested any other charge. The valence-band top is the perfect cell's highest level, moved by r²SCAN's step from its k-point to the true top, and the gap of 1.9 eV is DD-RSH-CAM's by our DFT code. DD-RSH-CAM's share of exact exchange falls from 100% at short range to 12% at long range, which is the inverse of the crystal's electronic permittivity, and is half way between at 0.4 Å.", "As the Fermi level rises through the gap, the defect's charge goes from +1 to −1. (+1/−1) lies 0.53 eV above the valence-band top and 1.34 eV below the conduction-band bottom. It takes more than one electron at once (negative U), and there the charge 0 lies 0.51 eV higher by a hydrogen-like estimate.", "Counting from the valence-band top, the study from r²SCAN's energies, in HSE06's gap of 1.7 eV, has (+1/−1) at 0.36 eV. That puts (+1/−1) 1.37 eV below HSE06's conduction-band bottom.", "At a charge of +1, it has 1 As at 1.57 Å. At a charge of −1, it has 4 Ca at 2.27 to 2.38 Å.", "The best structure at a charge of −1 came from the search for a trapped hole, one of whose distortions stays when the hole is taken out. That search was then made again. Each of those new best structures, as PBEsol had it, was also relaxed at the charges beside its own, which gave no clearly lower state in which the defect holds its charge. Such a structure was kept in place of the first search's only if r²SCAN put it over 0.05 eV lower, both with and without the size correction and the band edges' moves.", "Another form of this crystal is 4 meV per atom lower, so this one may be unstable to a distortion that this supercell can't hold."]}, "run_times": {"this_property": ["Our DFT code, r²SCAN DFPT permittivity and Born charges with their ground state (18 atoms, 54 k-points, further k-points of its own for the field's response): 91 s on 16 vCPUs (AMD EPYC).", "Our DFT code, RPA@r²SCAN dielectric matrix at one q-point with its ground state (18 atoms, 2 k-points, 1,816 empty bands, 150 eV screening cutoff): 81 s on 16 vCPUs (AMD EPYC).", "Our DFT code, DD-RSH-CAM single point (18 atoms, 36 k-points): 2.3 min on 32 vCPUs (AMD EPYC).", "Our DFT code, DD-RSH-CAM's screened stand-in single point with band energies (18 atoms, 36 k-points, bands at 1 k-point): 2.4 min on 32 vCPUs (AMD EPYC).", "Our DFT code, r²SCAN single point (18 atoms, 24 k-points): 9 s on 4 vCPUs (AMD EPYC).", "Our DFT code, HSE06 single point with band energies (18 atoms, 36 k-points, bands at 1 k-point): 2.3 min on 32 vCPUs (AMD EPYC).", "Our DFT code, r²SCAN single point with band energies (18 atoms, 50 k-points, bands at 4 k-points): 15 s on 4 vCPUs (AMD EPYC).", "Our DFT code, r²SCAN DFPT Γ-point phonons, permittivity and Born charges with their ground state (18 atoms, 54 k-points, further k-points of its own for the field's response): 3.0 min on 16 vCPUs (AMD EPYC).", "pydefect, finite-size charge corrections, 23 runs: 2 to 3 s each on 4 vCPUs, summing to 51 s.", "Its runs, timed or not, include those on the perfect crystal, and the semilocal search for the defect's structures."]}}